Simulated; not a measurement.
{"defect": "interstitial O", "place": "5.3 Å into the amorphous SiO₂ from interface 2, strained Si₀.₇₅Ge₀.₂₅(110) under SiO₂", "stack": "SiO₂ on strained Si₀.₇₅Ge₀.₂₅(110)", "series": ["interstitial O in a stack of SiO₂ on strained Si₀.₇₅Ge₀.₂₅(110), by its depth at interface 2, strained Si₀.₇₅Ge₀.₂₅(110) under SiO₂"], "model": "The clean cell has 231 atoms and is 10.9 × 11.5 Å in the plane. It repeats 19 Å of Si₀.₇₅Ge₀.₂₅ and 12 Å of amorphous SiO₂, with no vacuum. In the plane the Si₀.₇₅Ge₀.₂₅ has r²SCAN's lattice constant of Si (a = 5.444 Å). The alloy has its share of Ge in each plane, at random, but its atoms that bond to the film's anions are all Si, and so are those that bear H. Its band edges are those of a 16-atom cell, which in r²SCAN lay within 0.06 eV (about 10% of the gap) of the mean of six random 64-atom ones. The film is one small, fully bonded network of about 2.3 g/cm³, which stands in for the glass. The channel's atoms with one, two and three bonds to O number 10, 1 and 0 at interface 1, and 10, 0 and 0 at interface 2. The cell has the bonds of a model of SiO₂ on Si(110). That is one of 48 networks that were annealed by switching bonds under a model of springs, with six H atoms on chosen sorts of site. The learned potential PET-MAD relaxed the lowest, and r²SCAN chose among eight for a low energy, a clean gap, a small field in the channel and a usual density. The cell was aged until 47 anneals and pushes with PET-MAD proposed nothing that r²SCAN put 0.01 eV lower. r²SCAN then relaxed its atoms and its period. A real interface has many local structures, and this is only one.", "method": "Plane-wave PAW DFT in our DFT code, with waves that fade out about a cutoff of 510 eV and end at 561, the one k-point (¼, ¼, ¼) and 0.01 eV of Gaussian smearing. The meta-GGA r²SCAN and the screened hybrid HSE06 each relaxed all the atoms, at a fixed lattice. The learned potential PET-MAD, which knows no charge, relaxed 120 starts near this site and proposed 10 forms. Rough neutral single points, and then the relaxed states' orbitals, suggested which charges could be stable with the Fermi level between about -1.6 and 2.5 eV on HSE06's scale below. No charge past ±4 was tried, nor past ±2 in a cell that differs from the clean one only by an O atom or an added H. r²SCAN relaxed the likeliest forms, and some that were built by rule, with the charge 0. That search had two rounds, whose starts and forms are counted together, repeats included. The second had more and other distortions, and handed up to twice as many forms to r²SCAN. HSE06 relaxed the lowest of them and further starts, with the charge 0. Each charge's lowest state was then solved again, in every functional, with a free spin and a search for lower electronic states. A charge counts only if it stays at the defect. Its periodic images are removed by this study's own solution of Komsa and Pasquarello's model, with a Gaussian charge and a fitted dipole between layers of calculated permittivity, lined up at the far atoms. As a check, HSE06 relaxed each state again in a cell of twice the area, without that search. A layer's band edges are calculated apart, in the same functional on a k-mesh, and lined up by the potential at its inner atoms. They are the bulk material's, and lack a thin layer's confinement, though a monolayer's are those of the lone sheet. A crystal's have r²SCAN's shift from spin–orbit coupling, which nothing else has, and a glass's lie in the tails of its bands. No energy has vibrations or temperature.", "known_errors": "Against 10 measured levels of dangling bonds at Si and SiC under SiO₂, HSE06 was 0.58 eV off on average (28% of the gap). That failed our check, as it did no better between like cases than predicting no change. On Si its +1/0 levels were on average 0.31 eV too low (28%), and its 0/−1 levels 0.13 eV too high (12%). On SiC those of a C adatom over a second-layer C, which may not be the measured centre, were 2.01 eV too high (62%). Against 46 measured levels of main-group defects in bulk crystals, placed in the middle of such stacks' channels, HSE06 gave a value for 43, and was 0.13 eV off on average (7% of the gap). That missed our marks, but beat predicting no change between like cases. Against 24 measured levels of transition metals placed likewise, HSE06 was 0.18 eV off on average (13% of the gap). That passed our check. Against 9 measured levels in insulators, which are less surely assigned, HSE06 gave a value for 7, and was 0.54 eV off on average (8% of the insulator's calculated gap), mostly too low. That missed our marks, but beat predicting no change between like cases. Against 36 measured valence offsets at insulators, HSE06 was 0.73 eV off on average (36% of their size), mostly too low. That missed our marks, but beat predicting no change between like cases. HSE06's isotropic hyperfine couplings were a median of 22% from 9 measured ones. That missed our marks, but beat predicting no change between like cases. A 4×4 k-mesh moved r²SCAN's formation energies of seven defects by up to 0.03 eV (about 1%) in a stack on Si that is 12 Å wide, and a Si vacancy's by 0.18 eV (about 5%) in one of 11 Å. The search for forms had one round unless the method says two, and it can miss a lower one, above all in a glass. After one round, a harder search put some charge over 0.1 eV lower in r²SCAN in 18 of 70 random defects, by 0.55 eV on average (19% of those formation energies) and up to 1.3. After two, a third round did so in 8 of 50 others, by 0.47 eV on average (23% of those formation energies) and up to 1.0. A state with fewer than two unpaired electrons had our DFT code's light search for lower electronic states, and its standard one lowered none of 180 such states. In 139 defects, VASP's r²SCAN levels on the same structures differed by 0.02 eV on average (0.8% of the first layer's HSE06 gap).", "notes": ["In HSE06 no charge that was tried stayed at the defect.", "The defect may have further levels in its own layer's wider gap, since a charge whose orbital lies in the bands of Si₀.₇₅Ge₀.₂₅ can't be kept on it here."], "conventions": "Edges, levels and orbitals count from each functional's own valence edge of Si₀.₇₅Ge₀.₂₅, where that layer comes nearest to the defect. A formation energy has the Fermi level there, and exchanges atoms with O₂ molecules. Atoms keep their numbers in the clean stack. The near atoms' places count from the defect's centre, with z across the layers. Each is at its periodic image nearest that, so a bond may cross the cell's edge. An IAO charge is an atom's charge in our DFT code's intrinsic atomic orbitals.", "band_edges_eV": {"HSE06": {"Si₀.₇₅Ge₀.₂₅": {"valence": 0.0, "conduction": 0.9}, "amorphous SiO₂": {"valence": -3.86, "conduction": 3.61}}, "HISS": {"Si₀.₇₅Ge₀.₂₅": {"valence": 0.0, "conduction": 1.16}, "amorphous SiO₂": {"valence": -4.37, "conduction": 4.17}}, "TASK": {"Si₀.₇₅Ge₀.₂₅": {"valence": 0.0, "conduction": 0.82}, "amorphous SiO₂": {"valence": -3.61, "conduction": 4.88}}, "r²SCAN": {"Si₀.₇₅Ge₀.₂₅": {"valence": 0.0, "conduction": 0.55}, "amorphous SiO₂": {"valence": -3.26, "conduction": 3.11}}, "G₀W₀ from HSE06, in the bulk crystal, on HSE06's scale, with no like correction to the defect's levels": {"known_error": "G₀W₀'s edges aren't shown to be better than the hybrids'. It has no vertex terms or vibrations, its gap of Si is 1.41 eV, or 26% over the 1.12 measured at room temperature, and a start from r²SCAN made seven crystals' gaps 6 to 15% narrower.", "Si₀.₇₅Ge₀.₂₅": {"valence": -0.55, "conduction": 0.61}}}, "lowest held charges as the Fermi level rises through the gap of Si₀.₇₅Ge₀.₂₅": {"HSE06": [], "HISS": [], "TASK": [], "r²SCAN": []}, "to_add_to_HSE06's_formation_energies_eV": {"with O from amorphous SiO₂ that is in equilibrium with the element Si": 4.29}, "charges_tried_and_not_held": {"HSE06": {"0": "the charge or a change of bonds went elsewhere in the stack"}, "r²SCAN": {"0": "the charge or a change of bonds went elsewhere in the stack"}}, "run_times": ["r²SCAN relaxation in our DFT code (231 atoms): 51 s on 16 vCPUs (AMD EPYC).", "search of the defect's forms with the learned potential PET-MAD, 2 runs (232 atoms): 520 to 526 s each on 16 vCPUs (AMD EPYC, Intel Xeon).", "r²SCAN single point with a search for lower states in our DFT code (231 atoms): 155 s on 16 vCPUs (AMD EPYC).", "r²SCAN rough single points on the proposed forms in our DFT code, 4 runs (232 atoms): 29 to 186 s each on 16 vCPUs (AMD EPYC 9755, Intel Xeon 6975P-C).", "r²SCAN relaxation in our DFT code, 3 runs (232 atoms): 11 to 27 s each on one H100.", "HSE06 relaxation in our DFT code (231 atoms): 279 s on 16 vCPUs (AMD EPYC).", "HSE06 single point with a search for lower states in our DFT code (231 atoms): 31 s on one H200.", "HSE06 relaxation in our DFT code (232 atoms): 15 s on one H100.", "HISS single point with a search for lower states in our DFT code (231 atoms): 48 s on one H200.", "TASK single point with a search for lower states in our DFT code (231 atoms): 124 s on 16 vCPUs (AMD EPYC)."]}